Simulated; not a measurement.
{"formula": "La3Sc2Ga3O12", "space_group": "Ia-3d", "property": "elastic stiffness", "method": {"name": "r²SCAN, from the stresses under strains of about 1% with the atoms relaxed, at 0 K", "program": "dft", "known_error": "In our tests of r²SCAN on semiconductors and insulators without moments, the bulk modulus was typically 6% from the measured one (167 crystals), and the shear modulus 4%, mostly too high (57)."}, "notes": ["The constants are the independent ones, in Voigt's notation.", "The first three moduli are a polycrystal's, as Hill's means of Reuss's and Voigt's bounds, and they give the sound speeds and the Debye temperature. The hydrostatic bulk modulus is a single crystal's, in the limit of zero pressure. The minimum conductivity is Cahill's estimate of what vibrations alone would carry in the same solid fully disordered, at high temperature, and isn't the crystal's.", "An elastically stable crystal can still have unstable vibrations.", "The remaining notes are on the crystal's structure and ground state.", "The gap in r²SCAN is typically 20 to 30% too narrow, by our tests."], "values": {"bulk_modulus_GPa": 152, "shear_modulus_GPa": 74.7, "young_modulus_GPa": 193, "poisson_ratio": 0.29, "elastically_stable": true, "elastic_constants_GPa": {"C11": 261, "C12": 97.3, "C44": 70.1}, "density_g_per_cm3": 5.67, "hydrostatic_bulk_modulus_GPa": 152, "bulk_modulus_bounds_GPa": [152, 152], "shear_modulus_bounds_GPa": [74.4, 74.9], "universal_anisotropy_index": 0.03, "bulk_over_shear_modulus": 2.04, "young_moduli_along_x_y_z_GPa": [209, 209, 209], "linear_compressibilities_along_x_y_z_per_TPa": [2.19, 2.19, 2.19], "longitudinal_sound_speed_km_per_s": 6.66, "transverse_sound_speed_km_per_s": 3.63, "mean_sound_speed_km_per_s": 4.05, "debye_temperature_K": 509, "minimum_lattice_thermal_conductivity_W_per_m_K": 1.4}, "structure": {"cell": {"a": 12.861}, "sites": [["La", "24c", 0.125, 0, 0.25], ["Sc", "16a", 0, 0, 0], ["Ga", "24d", 0.375, 0, 0.25], ["O", "96h", 0.0319, 0.0531, 0.6524]], "relaxed_in": "r²SCAN", "starting_structure": "a calculated one from the Materials Project"}, "ground_state": {"method": "r²SCAN", "program": "dft", "energy_above_hull_meV_per_atom": 0, "magnetic_order": "none"}, "run_times": {"this_property": ["r²SCAN relaxation in a fixed cell for the elastic constants, 2 runs (80 atoms, 3×3×3 k-mesh, 5 steps): 71 s to 1.9 min each on 16 vCPUs (Intel Xeon)."]}}